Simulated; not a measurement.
{"formula": "MnCuAu5", "space_group": "P4/mmm", "property": "magnetic ground state among collinear orders", "method": {"name": "r²SCAN", "program": "dft", "known_error": "On metals of V to Ni other than oxides and halides in our tests, it told rightly whether a magnet has a net moment or is an antiferromagnet in 82 of 96, made strong magnets' net moments 14% too large on average, and gave moments to 13 of 22 that have no magnetic order. Its competing phases and elements may have used any of our builds. Put on one zero, their energies agreed within 0.13 meV per atom in nine of ten, but about one magnetic run in fifty ended in another state."}, "notes": ["The moments are spins alone, and a site's is that within a sphere whose radius is about 0.4 of its atom's shortest bond.", "A label such as Au2 counts that element's sites, in the structure's order.", "The values with spin–orbit coupling rest on a further run, with no atom moved and the spins started along c. All the others leave it out.", "Plain r²SCAN's moments in the antiferromagnetic metals that we tested were about right where the measured ones are large, but 1 to 2 μB too high where those are about 2 μB or less. Plain r²SCAN also gives moments, small or large, to many metals that have no magnetic order."], "caution": "Some of these results are doubtful; see the notes after them.", "values": {"magnetic_order": "antiferromagnetic", "kind_of_order_is_decided_in_this_method": true, "net_moment_μB_per_formula_unit": 0.0, "site_moments_μB": {"Mn": [4.39, -4.39], "Au2": [0.04, -0.04, 0.0]}, "with_spin_orbit": {"sizes_of_spin_moments_μB": {"Mn": 4.39}}, "without_it_on_the_same_k_points": {"sizes_of_spin_moments_μB": {"Mn": 4.39}}, "list_of_orders": [{"order": "the ground state's order (spins opposed in half of the Mn–Mn pairs at 4.14 Å and all at 7.01 Å)", "energy_meV_per_magnetic_atom": -24}, {"order": "spins opposed in half of the Mn–Mn pairs at 4.14 Å and none at 7.01 Å", "energy_meV_per_magnetic_atom": -10.8}, {"order": "parallel spins", "energy_meV_per_magnetic_atom": 0}, {"order": "spins opposed in none of the Mn–Mn pairs at 4.14 Å and all at 7.01 Å", "energy_meV_per_magnetic_atom": 6.6}, {"order": "spins opposed in all of the Mn–Mn pairs at 4.14 Å and all at 7.01 Å", "energy_meV_per_magnetic_atom": 15.5}]}, "structure": {"cell": {"a": 4.11, "c": 7.094}, "sites": [["Mn", "1a", 0, 0, 0], ["Cu", "1d", 0.5, 0.5, 0.5], ["Au", "1c", 0.5, 0.5, 0], ["Au", "4i", 0, 0.5, 0.2812]], "relaxed_in": "r²SCAN", "starting_structure": "a calculated one from the Alexandria database"}, "ground_state": {"method": "r²SCAN", "program": "dft", "energy_above_hull_meV_per_atom": 45}, "notes_on_the_results": {"notes": ["By their coarse meshes of k-points, the list's energies can be several meV off.", "Spins are opposed in half of the Mn–Mn pairs at 4.11 Å and in all at 5.81 Å. The spins form alternating (101) layers, 3.6 Å apart.", "This is the lowest state found from six collinear starts. The list's distances and energies, per Mn, are from rougher runs with fewer k-points, on the structure relaxed from parallel spins. With the two compared states relaxed and with the full k-points, this state lies 30 meV per Mn below parallel spins. The list leaves out further states, from +33 up."]}}